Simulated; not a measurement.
{"formula": "Na2InGaF6", "space_group": "R3", "property": "Bader charges", "method": {"name": "r²SCAN, with Bader's analysis of the density", "program": "our DFT code", "known_error": "In our tests on over 100 crystals, our DFT code's and VASP's mean charges of an element differed by 0.01 e in the median, and by about 0.3 e at most, in perchlorates, where our DFT code's match a calculation with all the electrons."}, "notes": ["A Bader charge is not an oxidation state: in a salt it's usually smaller, and in an alloy it also counts how the atoms share the space.", "Our own script averages the atoms' charges, and gives any maximum of the density on a bond between two like atoms of a non-metal or metalloid to those atoms.", "The remaining notes are on the crystal's structure and ground state.", "The gap of a halide in r²SCAN is typically 25 to 35% too narrow, by our tests."], "values": {"mean_charges_e": {"Na": 0.9, "In": 0.94, "Ga": 2.18, "F": -0.82}, "mean_basin_volumes_Å3": {"Na": 8.4, "In": 28.5, "Ga": 6.6, "F": 15.9}}, "structure": {"cell": {"a": 5.675, "c": 15.965}, "sites": [["Na", "3a", 0, 0, 0], ["Na", "3a", 0, 0, 0.4702], ["In", "3a", 0, 0, 0.2105], ["Ga", "3a", 0, 0, 0.6693], ["F", "9b", 0.0522, 0.7648, 0.5932], ["F", "9b", 0.0647, 0.3684, 0.3958]], "relaxed_in": "r²SCAN", "starting_structure": "a calculated one from the Alexandria database"}, "ground_state": {"method": "r²SCAN", "program": "our DFT code", "energy_above_hull_meV_per_atom": 60, "magnetic_order": "none"}, "run_times": {"this_property": ["Our DFT code, r²SCAN single point with Bader charges (10 atoms, 320 k-points): 21 s on 4 vCPUs (Intel Xeon)."]}}